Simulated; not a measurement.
{"formula": "YbP", "space_group": "Fm-3m", "property": "the elastic constants, and the bulk, shear and Young's moduli", "method": {"name": "small strains, starting from the crystal as relaxed in optB86b-vdW", "program": "VASP 6.6.1", "run_in": "optB86b-vdW", "as_run": ["VASP strained the relaxed crystal, in optB86b-vdW."], "in_general": "The cell is strained slightly along each independent direction, its atoms are relaxed, and the elastic constants are read from the stresses, in the ground state's own method and magnetic order. The moduli are Hill's means for a dense polycrystal at 0 K. They say how a perfect crystal gives at first, and nothing of when it yields or breaks. Our DFT code, VASP or ABINIT gives the forces and stresses, and our own scripts fit the constants to them. Outside our DFT code they also relax the atoms, and they correct VASP's stress for its cutoff."}, "notes": ["VASP strained the relaxed crystal, in optB86b-vdW."], "caution": "Some of these results are doubtful; see the notes after them.", "structure": {"cell": {"a": 5.572}, "sites": [["Yb", "4a", 0, 0, 0], ["P", "4b", 0.5, 0.5, 0.5]], "relaxed_in": "optB86b-vdW", "starting_structure": "a calculated one from the Materials Project"}, "values": {"bulk_modulus_in_GPa": 72, "shear_modulus_in_GPa": 42, "Young's_modulus_in_GPa": 105}, "notes_on_the_results": {"notes": ["Elastic constants in GPa (atoms relaxed under strains of about 2%): C₁₁ = 183, C₁₂ = 15.7, C₄₄ = 25.4.", "A polycrystal, by Hill's mean: bulk modulus 71.5 GPa, shear modulus 41.9 GPa, Young's modulus 105 GPa, Poisson's ratio 0.25. The crystal is so anisotropic that the mean is only a rough guide, since Reuss's and Voigt's bounds put the shear modulus between 35.2 and 48.7 GPa."]}, "run_times": {"this_calculation": ["The learned potential PET-OMat, finite-difference Hessian to precondition DFT's relaxation, 2 runs (2 atoms): 1 s each on 4 vCPUs (AMD EPYC).", "VASP, optB86b-vdW relaxation in a fixed cell for the elastic constants, 2 runs (2 atoms, 21×21×21 k-mesh, 1 step): 3.9 to 4.4 min each on 16 vCPUs.", "Together these used 2.2 vCPU-hours."]}}